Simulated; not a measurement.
{"formula": "CsTmZnTe3", "space_group": "Cmcm", "property": "relaxed structure and ground state", "method": {"name": "RPBE", "program": "our DFT code", "in_general": "The crystal is relaxed with density functional theory in our DFT code, a plane-wave PAW code, using RPBE, a GGA functional, with spin. DFT starts from a learned potential's guess (PET-MAD or PET-OMat) where that lies near the starting structure, and from the starting structure too where the guess goes far. A few collinear magnetic orders are tried wherever a moment survives, and the relaxation keeps the starting symmetry unless such an order lowers it. All this is at 0 K, for perfectly ordered crystals, without zero-point energy, spin–orbit coupling, a Hubbard U or long-range dispersion forces.", "caveats": ["Holding 4f in the core can leave false steps in formation energy against La and Lu, which keep it in the valence. We haven't measured them in RPBE. A frozen 4f shell overstates the lanthanides' contraction. In our r²SCAN tests against measured cells, insulators' volumes were typically 2% too large with Pr or Nd and 1 to 2% too small with Dy to Tm, against 0.5% too large with Y, La or Lu.", "Spin–orbit coupling, which is left out, may narrow this gap. In our tests on 257 tellurides, pooled over methods from PBE and r²SCAN to hybrids and G₀W₀, it took 0.2 eV off the gap in the median, and up to 0.6.", "Our PAW files hold the 4f electrons of Tm in the core, as those of a trivalent ion, so its 4f moments and levels are left out unless a method treats that shell by name."]}, "notes": ["Tm is calculated as trivalent, with its 4f electrons held in the core, so their moment and levels are left out. Its PAW file is pslibrary's, regenerated by Quantum ESPRESSO 7.5's atomic code with an added f projector that was set by agreement with VASP.", "Holding 4f in the core can leave false steps in formation energy against La and Lu, which keep it in the valence. We haven't measured them in RPBE. A frozen 4f shell overstates the lanthanides' contraction. In our r²SCAN tests against measured cells, insulators' volumes were typically 2% too large with Pr or Nd and 1 to 2% too small with Dy to Tm, against 0.5% too large with Y, La or Lu."], "structure": {"cell": {"a": 4.485, "b": 17.924, "c": 11.837}, "sites": [["Cs", "4c", 0, 0.2503, 0.25], ["Tm", "4a", 0, 0, 0], ["Zn", "4c", 0, 0.5337, 0.25], ["Te", "4c", 0, 0.9412, 0.25], ["Te", "8f", 0, 0.3871, 0.558]], "relaxed_in": "RPBE", "starting_structure": "a measured one from the Crystallography Open Database", "before_relaxation": {"space_group": "Cmcm", "cell": {"a": 4.347, "b": 16.712, "c": 11.516}, "sites": [["Cs", "4c", 0, 0.2551, 0.25], ["Tm", "4a", 0, 0, 0], ["Zn", "4c", 0, 0.5396, 0.25], ["Te", "4c", 0, 0.9411, 0.25], ["Te", "8f", 0, 0.3784, 0.5545]]}}, "values": {"volume_Å3_per_atom": 39.65, "density_g_per_cm3": 5.24, "formation_energy_eV_per_atom": -1.098, "band_gap_eV": 1.54, "least_direct_gap_eV": 1.54, "magnetic_order_without_4f_moments": "none"}, "measured": ["Measured at 153 K: a = 4.347 Å, b = 16.712 Å and c = 11.516 Å (Yao et al., Inorganic Chemistry, 2004; COD 4312037). The relaxed volume is 13.7% larger. In the measured cell, the relaxed fractional coordinates put every atom within 0.16 Å of its measured place."], "notes_on_the_results": {"notes": ["Relaxed CsTmZnTe₃: space group Cmcm, 12 atoms in the primitive cell, 39.65 Å³ per atom, 5.24 g/cm³", "Neighbours: Cs has 8 Te (4 at 4.03, 2 at 4.09 and 2 at 4.39 Å). Tm has 6 Te (4 at 3.10 and 2 at 3.14 Å) [TmTe₆ octahedron]. Zn has 4 Te (2 at 2.68 and 2 at 2.79 Å) [ZnTe₄ tetrahedron, angles 107 to 116°]. Te1 has 2 Zn at 2.79 Å (107° apart), 2 Tm at 3.14 Å and 2 Cs at 4.09 Å. Te2 has 1 Zn at 2.68 Å, 2 Tm at 3.10 Å and 3 Cs (2 at 4.03 and 1 at 4.39 Å). The shortest Tm–Zn distance is 3.76 Å.", "Formation energy: −1.098 eV per atom, from bcc Cs (space group Im-3m), hcp Tm (space group P6_3/mmc), hcp Zn (space group P6_3/mmc) and trigonal Te (space group P3_121).", "Magnetism: no moments survive from a start with parallel spins. Tm's 4f moment is left out, since its 4f electrons are held in the core.", "Band gap (RPBE): 1.54 eV, direct, at Γ. Spin–orbit coupling, which is left out, may narrow this gap. In our tests on 257 tellurides, pooled over methods from PBE and r²SCAN to hybrids and G₀W₀, it took 0.2 eV off the gap in the median, and up to 0.6."]}, "run_times": {"this_calculation": ["Our DFT code, RPBE single point (12 atoms, 24 k-points, spin-polarised): 32 s on 4 vCPUs (Intel Xeon).", "Our DFT code, RPBE relaxation (12 atoms, 24 k-points, 12 steps): 1.8 min on 4 vCPUs (Intel Xeon).", "Our DFT code, RPBE relaxation (12 atoms, 120 k-points, 2 steps): 11 s on 16 vCPUs (AMD EPYC).", "Our DFT code, RPBE single point with band energies, 2 runs (12 atoms, 24 k-points): 12 s (bands at 4 k-points) and 32 s (bands at 48 k-points) on 4 vCPUs (Intel Xeon).", "Together these used 15 vCPU-minutes."]}}